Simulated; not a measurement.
{"formula": "ZrTi2CuN", "space_group": "P4/mmm", "property": "electric field gradients and quadrupole couplings", "method": {"name": "r²SCAN", "program": "dft", "known_error": "In our tests on 74 crystals, none a known magnet or with a U, 83 quadrupole couplings lay typically 10% from the measured ones, but small ones can be far off, and in four salts with nearly degenerate d orbitals Fe's Mössbauer splittings were mostly 1.6 to 3 times too large."}, "notes": ["The gradients are for atoms at rest. Vzz is the tensor's principal value of largest size. A coupling is the size of eQVzz/h, for the isotope's tabulated quadrupole moment Q (Stone, IAEA, INDC(NDS)-0833, 2021).", "The gradients are those of the magnetic state, whose order, uneven filling of the orbitals or slight distortion can give a site a gradient or an asymmetry that the structure's symmetry forbids. Where it makes a site's atoms differ, the largest is given. An NQR line leaves out the hyperfine field of that order, which would split it."], "caution": "Some of these results are doubtful; see the notes after them.", "structure": {"cell": {"a": 4.068, "c": 4.432}, "sites": [["Zr", "1a", 0, 0, 0], ["Ti", "2e", 0, 0.5, 0.5], ["Cu", "1c", 0.5, 0.5, 0], ["N", "1b", 0, 0, 0.5]], "relaxed_in": "r²SCAN", "starting_structure": "a calculated one from the Alexandria database"}, "values": {"sites": {"Zr": {"Vzz_1e21_V_per_m2": -10.9, "asymmetry": 0.0, "isotope": "91Zr", "quadrupole_coupling_size_MHz": 46.6, "highest_NQR_line_MHz": 14.0}, "Ti": {"Vzz_1e21_V_per_m2": -9.56, "asymmetry": 0.04, "isotope": "49Ti", "quadrupole_coupling_size_MHz": 57.1, "highest_NQR_line_MHz": 12.2}, "Cu": {"Vzz_1e21_V_per_m2": 0.92, "asymmetry": 0.0, "Vzz_axis": "along c", "isotope": "63Cu", "quadrupole_coupling_size_MHz": 4.87, "highest_NQR_line_MHz": 2.44}, "N": {"Vzz_1e21_V_per_m2": 0.59, "asymmetry": 0.0, "isotope": "14N", "quadrupole_coupling_size_MHz": 0.291, "highest_NQR_line_MHz": 0.218}}}, "ground_state": {"method": "r²SCAN", "program": "dft", "energy_above_hull_meV_per_atom": 91, "magnetic_order": "antiferromagnetic"}, "notes_on_the_results": {"notes": ["By Löwdin's projections, Cu's d orbitals hold 9.65 electrons, and dxy + dx²−y² − (dxz + dyz)/2 − dz² is 0.00, with z along the axis of Vzz. These counts move charge from anions to cations, so they compare only between sites with like neighbours, and to about 0.03 electron. A positive imbalance makes Vzz more positive, but uneven p orbitals, which aren't counted, often outweigh it.", "At Zr, Ti and N, a coarser mesh of k-points may change the gradient by up to a quarter, or by 0.04 × 10²¹ V/m² where it is small.", "The remaining notes are on the crystal's structure and ground state.", "DFT often gives a metal weak moments that the real one lacks, so this one's may not be real."]}, "run_times": {"this_property": ["r²SCAN single point with electric field gradients, 2 runs (10 atoms, spin-polarised): 26 s (2,700 k-points) and 33 s (1,210 k-points) on 16 vCPUs.", "r²SCAN single point (10 atoms, 576 k-points, spin-polarised): 1.8 min on 4 vCPUs (Intel Xeon).", "Together these used 23 vCPU-minutes."]}}